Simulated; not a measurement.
{"formula": "La2Rh3AgSb4", "space_group": "P-4m2", "property": "relaxed structure and formation energy", "method": {"name": "r²SCAN", "program": "dft", "known_error": "On compounds other than oxides and halides in our tests, it missed measured formation enthalpies by 0.06 eV per atom and volumes by 1.6% on average. Its competing phases and elements may have used any of our builds. Put on one zero, their energies agreed within 0.13 meV per atom in nine of ten, but about one magnetic run in fifty ended in another state."}, "notes": ["A learned potential took the relaxation's first steps, and DFT finished it. No distortion of lower symmetry was looked for, except any that an order of spins or orbitals brings, so the crystal may be unstable against one.", "The values with spin–orbit coupling rest on a further run, with no atom moved. All the others leave it out.", "The hull is built from a list of measured and predicted phases of these elements, in the same method. Most of those were relaxed by a learned potential and then loosely by DFT, which in a few left the potential's cell as it was.", "In our tests the cohesive energies of 22 transition metals missed by 0.4 eV per atom on average, and a compound carries its elements' errors in proportion.", "The states at the Fermi level are averaged over about 0.1 eV.", "A label such as Rh1 counts that element's sites, in the structure's order.", "The formation energy is relative to double hcp La, fcc Rh, fcc Ag and rhombohedral Sb.", "Our list of phases has no other structure of this formula, so none was compared."], "values": {"formation_energy_eV_per_atom": -0.854, "energy_above_hull_meV_per_atom": 37, "cohesive_energy_eV_per_atom": 4.58, "band_gap_eV": 0.0, "states_at_fermi_level_per_eV_per_atom": 0.42, "unenhanced_sommerfeld_coefficient_mJ_per_K2_per_mol_of_atoms": 0.99, "density_g_per_cm3": 8.73, "volume_Å3_per_atom": 22.46, "magnetic_order": "none", "formation_energy_with_spin_orbit_eV_per_atom": -0.85, "band_gap_with_spin_orbit_eV": 0.0, "states_at_fermi_level_with_spin_orbit_per_eV_per_atom": 0.42, "dimensions_of_bonding": 3, "is_polar": false, "nearest_neighbours_Å": {"Rh–Sb": 2.59, "Ag–Sb": 2.73, "La–Sb": 3.47}, "neighbours": {"La": "8 Sb (4 at 3.47 and 4 at 3.50 Å), 6 Rh (2 at 3.51 and 4 at 3.56 Å) and 2 Ag at 3.51 Å [1 more Sb at 4.10 Å]", "Rh1": "4 Sb at 2.73 Å, 4 Ag at 3.26 Å and 4 La at 3.51 Å", "Rh2": "5 Sb (1 at 2.59 and 4 at 2.61 Å) and 4 La at 3.56 Å", "Ag": "4 Sb at 2.73 Å, 4 Rh at 3.26 Å and 4 La at 3.51 Å", "Sb1 and Sb2": "4 Rh at 2.61 Å, 4 Sb at 3.26 Å and 4 La at 3.50 Å", "Sb3": "3 Rh (1 at 2.59 and 2 at 2.73 Å), 2 Ag at 2.73 Å and 4 La at 3.47 Å [1 more La at 4.10 Å]"}, "lowest_mixture_of_other_formulas": [{"formula": "La2Rh3Sb4", "space_group": "Pnma", "share_of_atoms": 0.9, "formation_energy_eV_per_atom": -0.991, "structure_is_by_analogy": true}, {"formula": "Ag", "share_of_atoms": 0.1}], "energy_above_that_mixture_meV_per_atom": 37}, "structure": {"cell": {"a": 4.617, "c": 10.539}, "sites": [["La", "2g", 0, 0.5, 0.2506], ["Rh", "1a", 0, 0, 0], ["Rh", "2g", 0, 0.5, 0.6154], ["Ag", "1b", 0.5, 0.5, 0], ["Sb", "1c", 0.5, 0.5, 0.5], ["Sb", "1d", 0, 0, 0.5], ["Sb", "2g", 0, 0.5, 0.8615]], "relaxed_in": "r²SCAN", "before_relaxation": {"source": "a calculated one from the Alexandria database", "space_group": "P-4m2", "cell": {"a": 4.637, "c": 10.592}, "sites": [["La", "2g", 0, 0.5, 0.2499], ["Rh", "1a", 0, 0, 0], ["Rh", "2g", 0, 0.5, 0.6169], ["Ag", "1b", 0.5, 0.5, 0], ["Sb", "1c", 0.5, 0.5, 0.5], ["Sb", "1d", 0, 0, 0.5], ["Sb", "2g", 0, 0.5, 0.8615]]}}, "notes_on_the_results": {"notes": ["No lower state came from starting with parallel or opposed spins."]}, "run_times": {"relaxation_and_ground_state": ["The learned potential PET-MAD, first guess at the structure, which DFT may not use (10 atoms): 11 s on 4 vCPUs (AMD EPYC).", "r²SCAN single point, 8 runs: from 13 s (10 atoms, 144 k-points, light settings) to 55 s (20 atoms, 72 k-points, spin-polarised, light settings) on 4 vCPUs (AMD EPYC), summing to 3.8 min.", "r²SCAN single point (20 atoms, 72 k-points, spin-polarised, light settings): 23 s on 16 vCPUs (AMD EPYC).", "r²SCAN relaxation (10 atoms, 192 k-points, 5 steps): 14 s on 16 vCPUs (AMD EPYC).", "r²SCAN single point with band energies (10 atoms, 196 k-points, bands at 121 k-points): 14 s on 16 vCPUs (AMD EPYC).", "r²SCAN single point with density of states (10 atoms, 147 k-points, 1,176-point k-mesh for the density of states): 14 s on 16 vCPUs (AMD EPYC).", "r²SCAN+SOC single point with density of states (10 atoms, 147 k-points, 1,176-point k-mesh for the density of states): 50 s on 16 vCPUs (AMD EPYC).", "Together these used 47 vCPU-minutes."]}}